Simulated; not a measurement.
{"series": "A molecule breaks one of a surface atom's bonds (the etchant: HF; the surface: amorphous Si₃N₄ with 4.3 F and 4.3 NH per nm²; the site: 1; the bond: to *N (a back bond); the atom's end groups: F₃; the atom's bonds to the solid: 1; the earlier steps: 2 × HF)", "what_changes": "the proton's relay", "about": "These values are gathered from the members' own records, and the series may have further members that aren't given here. A pair of members is compared in the methods that have both. The methods disagree on it if two put it in opposite orders, each by more than any stated margin, and it's otherwise too close to tell if one is within that margin. Signs are counted likewise. A percentage is null where the mean size is within the margin. Agreement between methods doesn't show that they're right.", "quantities": [{"quantity": "the barrier from the lowest earlier minimum on the surface to the saddle, in eV", "methods_and_checks": ["Plane-wave PAW DFT on slabs in VASP 6.6.1, with no zero-point terms. A learned potential proposed the structures, r²SCAN+rVV10 converged them, and any other method is a single point on those. Where 17 saddles from the same search were set against experiments, mostly for small molecules on silicon and metals, r²SCAN+rVV10's energy from the gas was off by 0.38 eV on average (70% of their mean size), and too low in 16. Against seven measured activation energies of eliminations from silanes, halodisilanes and germanes in the gas, r²SCAN+rVV10 with zero-point terms was off by 0.18 eV on average (8%), and missed our mark on the changes between like reactions (0.28 eV off, or about 100% of their mean size). On those molecules ωB97M-V (7%) and CCSD(T) (5%) met our marks. The highest step of one atom's removal didn't predict the measured activation energies of eight whole etches of Si and SiO₂, and missed our mark. Three of those, all by halogens or their atoms, had a stage for which no path to a stable product was found, and the other five were off by 0.8 eV on average (about 80%). These checks, and any counts of repeated searches, are from calculations in our DFT code, another code. The quickest 26 of 28 steps that were searched afresh in both codes had the same sort of outcome, though in one a search found only a part of the path. Their r²SCAN+rVV10 barriers and other energies differed by a mean 0.018 eV (under 2%), and by at most 0.05 eV but for two reaction energies (0.13 and 0.28 eV), whose searches probably found different products. The other 2 weren't compared. RPBE has no dispersion term, so can put a state that dispersion binds, as it does a large adsorbed molecule, far too high. The methods' agreement is therefore also counted without it."], "members": [{"member": "HF", "note": "Its own record lists a doubt. In its adsorbed complex a proton is shared or has passed to a base.", "r²SCAN+rVV10": 1.44, "HSE06-D3(BJ)": 1.48, "rev-vdW-DF2": 1.43, "RPBE": 1.43}, {"member": "H₂O", "note": "Its own record lists a doubt.", "r²SCAN+rVV10": 1.02, "HSE06-D3(BJ)": 1.13, "rev-vdW-DF2": 1.03, "RPBE": 1.44}, {"member": "NH₃", "note": "Its own record lists a doubt.", "r²SCAN+rVV10": 0.57, "HSE06-D3(BJ)": 0.64, "rev-vdW-DF2": 0.63, "RPBE": 0.89}, {"member": "none", "note": "Its own record lists a doubt.", "r²SCAN+rVV10": 1.07, "HSE06-D3(BJ)": 1.13, "rev-vdW-DF2": 1.02, "RPBE": 1.12}], "agreement": {"margin": 0.03, "all methods but RPBE": {"on_each_member's_sign": {"agree": 4, "disagree": 0}, "on_each_pair's_order": {"agree": 5, "disagree": 0, "too_close_to_tell": 1}}, "all methods": {"on_each_member's_sign": {"agree": 4, "disagree": 0}, "on_each_pair's_order": {"agree": 4, "disagree": 1, "too_close_to_tell": 1}}, "HSE06-D3(BJ) against r²SCAN+rVV10": {"on_each_member's_sign": {"agree": 4, "disagree": 0}, "on_each_pair's_order": {"agree": 5, "disagree": 0, "too_close_to_tell": 1}, "mean_difference": 0.07, "mean_absolute_difference_as_percent_of_the_mean_size": 6.8, "mean_absolute_difference_in_changes_between_members_as_percent_of_their_mean_size": 8.3}, "rev-vdW-DF2 against r²SCAN+rVV10": {"on_each_member's_sign": {"agree": 4, "disagree": 0}, "on_each_pair's_order": {"agree": 5, "disagree": 0, "too_close_to_tell": 1}, "mean_difference": 0.0025, "mean_absolute_difference_as_percent_of_the_mean_size": 3.2, "mean_absolute_difference_in_changes_between_members_as_percent_of_their_mean_size": 13.2}, "RPBE against r²SCAN+rVV10": {"on_each_member's_sign": {"agree": 4, "disagree": 0}, "on_each_pair's_order": {"agree": 4, "disagree": 1, "too_close_to_tell": 1}, "mean_difference": 0.195, "mean_absolute_difference_as_percent_of_the_mean_size": 19.5, "mean_absolute_difference_in_changes_between_members_as_percent_of_their_mean_size": 58.6}}}, {"quantity": "the largest rise on the whole way from the reactants to the products, any desorption included, in eV", "methods_and_checks": ["Plane-wave PAW DFT on slabs in VASP 6.6.1, with no zero-point terms. A learned potential proposed the structures, r²SCAN+rVV10 converged them, and any other method is a single point on those. Where 17 saddles from the same search were set against experiments, mostly for small molecules on silicon and metals, r²SCAN+rVV10's energy from the gas was off by 0.38 eV on average (70% of their mean size), and too low in 16. Against seven measured activation energies of eliminations from silanes, halodisilanes and germanes in the gas, r²SCAN+rVV10 with zero-point terms was off by 0.18 eV on average (8%), and missed our mark on the changes between like reactions (0.28 eV off, or about 100% of their mean size). On those molecules ωB97M-V (7%) and CCSD(T) (5%) met our marks. The highest step of one atom's removal didn't predict the measured activation energies of eight whole etches of Si and SiO₂, and missed our mark. Three of those, all by halogens or their atoms, had a stage for which no path to a stable product was found, and the other five were off by 0.8 eV on average (about 80%). These checks, and any counts of repeated searches, are from calculations in our DFT code, another code. The quickest 26 of 28 steps that were searched afresh in both codes had the same sort of outcome, though in one a search found only a part of the path. Their r²SCAN+rVV10 barriers and other energies differed by a mean 0.018 eV (under 2%), and by at most 0.05 eV but for two reaction energies (0.13 and 0.28 eV), whose searches probably found different products. The other 2 weren't compared. RPBE has no dispersion term, so can put a state that dispersion binds, as it does a large adsorbed molecule, far too high. The methods' agreement is therefore also counted without it."], "members": [{"member": "HF", "note": "Its own record lists a doubt. In its adsorbed complex a proton is shared or has passed to a base.", "r²SCAN+rVV10": 1.44, "HSE06-D3(BJ)": 1.48, "rev-vdW-DF2": 1.43, "RPBE": 1.43}, {"member": "H₂O", "note": "Its own record lists a doubt. It includes the relay's own desorption.", "r²SCAN+rVV10": 1.31, "HSE06-D3(BJ)": 1.24, "rev-vdW-DF2": 1.14, "RPBE": 1.44}, {"member": "NH₃", "note": "Its own record lists a doubt. It includes the relay's own desorption.", "r²SCAN+rVV10": 0.93, "HSE06-D3(BJ)": 0.94, "rev-vdW-DF2": 0.87, "RPBE": 0.89}, {"member": "none", "note": "Its own record lists a doubt.", "r²SCAN+rVV10": 1.07, "HSE06-D3(BJ)": 1.13, "rev-vdW-DF2": 1.02, "RPBE": 1.12}], "agreement": {"margin": 0.03, "all methods but RPBE": {"on_each_member's_sign": {"agree": 4, "disagree": 0}, "on_each_pair's_order": {"agree": 6, "disagree": 0}}, "all methods": {"on_each_member's_sign": {"agree": 4, "disagree": 0}, "on_each_pair's_order": {"agree": 5, "disagree": 0, "too_close_to_tell": 1}}, "HSE06-D3(BJ) against r²SCAN+rVV10": {"on_each_member's_sign": {"agree": 4, "disagree": 0}, "on_each_pair's_order": {"agree": 6, "disagree": 0}, "mean_difference": 0.01, "mean_absolute_difference_as_percent_of_the_mean_size": 3.8, "mean_absolute_difference_in_changes_between_members_as_percent_of_their_mean_size": 23.7}, "rev-vdW-DF2 against r²SCAN+rVV10": {"on_each_member's_sign": {"agree": 4, "disagree": 0}, "on_each_pair's_order": {"agree": 6, "disagree": 0}, "mean_difference": -0.0725, "mean_absolute_difference_as_percent_of_the_mean_size": 6.1, "mean_absolute_difference_in_changes_between_members_as_percent_of_their_mean_size": 27.7}, "RPBE against r²SCAN+rVV10": {"on_each_member's_sign": {"agree": 4, "disagree": 0}, "on_each_pair's_order": {"agree": 5, "disagree": 0, "too_close_to_tell": 1}, "mean_difference": 0.0325, "mean_absolute_difference_as_percent_of_the_mean_size": 4.8, "mean_absolute_difference_in_changes_between_members_as_percent_of_their_mean_size": 32.2}}}, {"quantity": "the saddle's energy from the gas, in eV", "methods_and_checks": ["Plane-wave PAW DFT on slabs in VASP 6.6.1, with no zero-point terms. A learned potential proposed the structures, r²SCAN+rVV10 converged them, and any other method is a single point on those. Where 17 saddles from the same search were set against experiments, mostly for small molecules on silicon and metals, r²SCAN+rVV10's energy from the gas was off by 0.38 eV on average (70% of their mean size), and too low in 16. Against seven measured activation energies of eliminations from silanes, halodisilanes and germanes in the gas, r²SCAN+rVV10 with zero-point terms was off by 0.18 eV on average (8%), and missed our mark on the changes between like reactions (0.28 eV off, or about 100% of their mean size). On those molecules ωB97M-V (7%) and CCSD(T) (5%) met our marks. The highest step of one atom's removal didn't predict the measured activation energies of eight whole etches of Si and SiO₂, and missed our mark. Three of those, all by halogens or their atoms, had a stage for which no path to a stable product was found, and the other five were off by 0.8 eV on average (about 80%). These checks, and any counts of repeated searches, are from calculations in our DFT code, another code. The quickest 26 of 28 steps that were searched afresh in both codes had the same sort of outcome, though in one a search found only a part of the path. Their r²SCAN+rVV10 barriers and other energies differed by a mean 0.018 eV (under 2%), and by at most 0.05 eV but for two reaction energies (0.13 and 0.28 eV), whose searches probably found different products. The other 2 weren't compared. RPBE has no dispersion term, so can put a state that dispersion binds, as it does a large adsorbed molecule, far too high. The methods' agreement is therefore also counted without it."], "members": [{"member": "HF", "note": "Its own record lists a doubt. In its adsorbed complex a proton is shared or has passed to a base.", "r²SCAN+rVV10": -0.09, "HSE06-D3(BJ)": 0.2, "rev-vdW-DF2": 0.03, "RPBE": 0.85}, {"member": "H₂O", "note": "Its own record lists a doubt.", "r²SCAN+rVV10": -0.18, "HSE06-D3(BJ)": 0.08, "rev-vdW-DF2": -0.04, "RPBE": 0.94}, {"member": "NH₃", "note": "Its own record lists a doubt.", "r²SCAN+rVV10": -0.81, "HSE06-D3(BJ)": -0.6, "rev-vdW-DF2": -0.69, "RPBE": 0.29}, {"member": "none", "note": "Its own record lists a doubt.", "r²SCAN+rVV10": 0.61, "HSE06-D3(BJ)": 0.77, "rev-vdW-DF2": 0.65, "RPBE": 1.07}], "agreement": {"margin": 0.03, "all methods but RPBE": {"on_each_member's_sign": {"agree": 2, "disagree": 2}, "on_each_pair's_order": {"agree": 6, "disagree": 0}}, "all methods": {"on_each_member's_sign": {"agree": 1, "disagree": 3}, "on_each_pair's_order": {"agree": 5, "disagree": 1}}, "HSE06-D3(BJ) against r²SCAN+rVV10": {"on_each_member's_sign": {"agree": 2, "disagree": 2}, "on_each_pair's_order": {"agree": 6, "disagree": 0}, "mean_difference": 0.23, "mean_absolute_difference_as_percent_of_the_mean_size": 54.4, "mean_absolute_difference_in_changes_between_members_as_percent_of_their_mean_size": 10.1}, "rev-vdW-DF2 against r²SCAN+rVV10": {"on_each_member's_sign": {"agree": 3, "disagree": 0, "too_close_to_tell": 1}, "on_each_pair's_order": {"agree": 6, "disagree": 0}, "mean_difference": 0.105, "mean_absolute_difference_as_percent_of_the_mean_size": 24.9, "mean_absolute_difference_in_changes_between_members_as_percent_of_their_mean_size": 6.9}, "RPBE against r²SCAN+rVV10": {"on_each_member's_sign": {"agree": 1, "disagree": 3}, "on_each_pair's_order": {"agree": 5, "disagree": 1}, "mean_difference": 0.905, "mean_absolute_difference_as_percent_of_the_mean_size": 214.2, "mean_absolute_difference_in_changes_between_members_as_percent_of_their_mean_size": 49.2}}}, {"quantity": "the adsorption energy, in eV", "methods_and_checks": ["Plane-wave PAW DFT on slabs in VASP 6.6.1, with no zero-point terms. A learned potential proposed the structures, r²SCAN+rVV10 converged them, and any other method is a single point on those. Where 17 saddles from the same search were set against experiments, mostly for small molecules on silicon and metals, r²SCAN+rVV10's energy from the gas was off by 0.38 eV on average (70% of their mean size), and too low in 16. Against seven measured activation energies of eliminations from silanes, halodisilanes and germanes in the gas, r²SCAN+rVV10 with zero-point terms was off by 0.18 eV on average (8%), and missed our mark on the changes between like reactions (0.28 eV off, or about 100% of their mean size). On those molecules ωB97M-V (7%) and CCSD(T) (5%) met our marks. The highest step of one atom's removal didn't predict the measured activation energies of eight whole etches of Si and SiO₂, and missed our mark. Three of those, all by halogens or their atoms, had a stage for which no path to a stable product was found, and the other five were off by 0.8 eV on average (about 80%). These checks, and any counts of repeated searches, are from calculations in our DFT code, another code. The quickest 26 of 28 steps that were searched afresh in both codes had the same sort of outcome, though in one a search found only a part of the path. Their r²SCAN+rVV10 barriers and other energies differed by a mean 0.018 eV (under 2%), and by at most 0.05 eV but for two reaction energies (0.13 and 0.28 eV), whose searches probably found different products. The other 2 weren't compared. RPBE has no dispersion term, so can put a state that dispersion binds, as it does a large adsorbed molecule, far too high. The methods' agreement is therefore also counted without it."], "members": [{"member": "HF", "note": "Its own record lists a doubt. In its adsorbed complex a proton is shared or has passed to a base.", "r²SCAN+rVV10": -1.53, "HSE06-D3(BJ)": -1.28, "rev-vdW-DF2": -1.4, "RPBE": -0.58}, {"member": "H₂O", "note": "Its own record lists a doubt.", "r²SCAN+rVV10": -1.2, "HSE06-D3(BJ)": -1.05, "rev-vdW-DF2": -1.08, "RPBE": -0.5}, {"member": "NH₃", "note": "Its own record lists a doubt.", "r²SCAN+rVV10": -1.39, "HSE06-D3(BJ)": -1.24, "rev-vdW-DF2": -1.31, "RPBE": -0.6}, {"member": "none", "note": "Its own record lists a doubt.", "r²SCAN+rVV10": -0.45, "HSE06-D3(BJ)": -0.36, "rev-vdW-DF2": -0.37, "RPBE": -0.06}], "agreement": {"margin": 0.03, "all methods but RPBE": {"on_each_member's_sign": {"agree": 4, "disagree": 0}, "on_each_pair's_order": {"agree": 6, "disagree": 0}}, "all methods": {"on_each_member's_sign": {"agree": 4, "disagree": 0}, "on_each_pair's_order": {"agree": 5, "disagree": 0, "too_close_to_tell": 1}}, "HSE06-D3(BJ) against r²SCAN+rVV10": {"on_each_member's_sign": {"agree": 4, "disagree": 0}, "on_each_pair's_order": {"agree": 6, "disagree": 0}, "mean_difference": 0.16, "mean_absolute_difference_as_percent_of_the_mean_size": 14.0, "mean_absolute_difference_in_changes_between_members_as_percent_of_their_mean_size": 14.0}, "rev-vdW-DF2 against r²SCAN+rVV10": {"on_each_member's_sign": {"agree": 4, "disagree": 0}, "on_each_pair's_order": {"agree": 6, "disagree": 0}, "mean_difference": 0.102, "mean_absolute_difference_as_percent_of_the_mean_size": 9.0, "mean_absolute_difference_in_changes_between_members_as_percent_of_their_mean_size": 5.5}, "RPBE against r²SCAN+rVV10": {"on_each_member's_sign": {"agree": 4, "disagree": 0}, "on_each_pair's_order": {"agree": 5, "disagree": 0, "too_close_to_tell": 1}, "mean_difference": 0.708, "mean_absolute_difference_as_percent_of_the_mean_size": 61.9, "mean_absolute_difference_in_changes_between_members_as_percent_of_their_mean_size": 51.6}}}, {"quantity": "the reaction energy, in eV", "methods_and_checks": ["Plane-wave PAW DFT on slabs in VASP 6.6.1, with no zero-point terms. A learned potential proposed the structures, r²SCAN+rVV10 converged them, and any other method is a single point on those. Where 17 saddles from the same search were set against experiments, mostly for small molecules on silicon and metals, r²SCAN+rVV10's energy from the gas was off by 0.38 eV on average (70% of their mean size), and too low in 16. Against seven measured activation energies of eliminations from silanes, halodisilanes and germanes in the gas, r²SCAN+rVV10 with zero-point terms was off by 0.18 eV on average (8%), and missed our mark on the changes between like reactions (0.28 eV off, or about 100% of their mean size). On those molecules ωB97M-V (7%) and CCSD(T) (5%) met our marks. The highest step of one atom's removal didn't predict the measured activation energies of eight whole etches of Si and SiO₂, and missed our mark. Three of those, all by halogens or their atoms, had a stage for which no path to a stable product was found, and the other five were off by 0.8 eV on average (about 80%). These checks, and any counts of repeated searches, are from calculations in our DFT code, another code. The quickest 26 of 28 steps that were searched afresh in both codes had the same sort of outcome, though in one a search found only a part of the path. Their r²SCAN+rVV10 barriers and other energies differed by a mean 0.018 eV (under 2%), and by at most 0.05 eV but for two reaction energies (0.13 and 0.28 eV), whose searches probably found different products. The other 2 weren't compared. RPBE has no dispersion term, so can put a state that dispersion binds, as it does a large adsorbed molecule, far too high. The methods' agreement is therefore also counted without it. A relay comes back unchanged, so it can't change this energy. Any differences here only show which forms of the surface and the product each case's search found."], "members": [{"member": "HF", "note": "Its own record lists a doubt. In its adsorbed complex a proton is shared or has passed to a base.", "r²SCAN+rVV10": -0.42, "HSE06-D3(BJ)": -0.27, "rev-vdW-DF2": -0.39, "RPBE": -0.75}, {"member": "H₂O", "note": "Its own record lists a doubt.", "r²SCAN+rVV10": -0.42, "HSE06-D3(BJ)": -0.26, "rev-vdW-DF2": -0.39, "RPBE": -0.76}, {"member": "NH₃", "note": "Its own record lists a doubt.", "r²SCAN+rVV10": -0.46, "HSE06-D3(BJ)": -0.3, "rev-vdW-DF2": -0.45, "RPBE": -0.82}, {"member": "none", "note": "Its own record lists a doubt.", "r²SCAN+rVV10": -0.42, "HSE06-D3(BJ)": -0.26, "rev-vdW-DF2": -0.39, "RPBE": -0.75}], "agreement": {"margin": 0.03, "all methods but RPBE": {"on_each_member's_sign": {"agree": 4, "disagree": 0}, "on_each_pair's_order": {"agree": 2, "disagree": 0, "too_close_to_tell": 4}}, "all methods": {"on_each_member's_sign": {"agree": 4, "disagree": 0}, "on_each_pair's_order": {"agree": 2, "disagree": 0, "too_close_to_tell": 4}}, "HSE06-D3(BJ) against r²SCAN+rVV10": {"on_each_member's_sign": {"agree": 4, "disagree": 0}, "on_each_pair's_order": {"agree": 2, "disagree": 0, "too_close_to_tell": 4}, "mean_difference": 0.157, "mean_absolute_difference_as_percent_of_the_mean_size": 36.6, "mean_absolute_difference_in_changes_between_members_as_percent_of_their_mean_size": null}, "rev-vdW-DF2 against r²SCAN+rVV10": {"on_each_member's_sign": {"agree": 4, "disagree": 0}, "on_each_pair's_order": {"agree": 3, "disagree": 0, "too_close_to_tell": 3}, "mean_difference": 0.025, "mean_absolute_difference_as_percent_of_the_mean_size": 5.8, "mean_absolute_difference_in_changes_between_members_as_percent_of_their_mean_size": null}, "RPBE against r²SCAN+rVV10": {"on_each_member's_sign": {"agree": 4, "disagree": 0}, "on_each_pair's_order": {"agree": 3, "disagree": 0, "too_close_to_tell": 3}, "mean_difference": -0.34, "mean_absolute_difference_as_percent_of_the_mean_size": 79.1, "mean_absolute_difference_in_changes_between_members_as_percent_of_their_mean_size": null}}}]}